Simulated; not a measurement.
{"step": "BOC(CF3)(CHC(CF3)(O))* → hfac* + B*", "abbreviations": {"hfac": "hexafluoroacetylacetonate, C5HO2F6"}, "face": "Cu(111)", "about": "Part of a network of reactions for the thermal atomic layer deposition of Cu on itself. The slab was cut from the crystal at rev-vdW-DF2's lattice (a = 3.608 Å), and is 6.2 Å thick, with its lowest 50% of atoms held. In rev-vdW-DF2's tests of this slab with Cl, CO and an adatom, a finer k-mesh than the energies' moved an energy of adsorption by up to 0.02 eV (1.4%), a wider cell (where the site was the same) by 0.03 eV (2.2%), and more held layers by 0.04 eV (3.0%), where the percentages are of those energies' mean size.", "method": "Plane-wave PAW DFT in our DFT code. rev-vdW-DF2 made the structures and vibrations, from starts that learned potentials proposed, and r²SCAN+rVV10, optB88-vdW and RPBE are single points on those structures. optB88-vdW is close kin to rev-vdW-DF2, so their agreement shows little, and RPBE has no dispersion, so it binds large fragments too weakly. A star marks what is adsorbed. Each fragment is alone in its cell on a clean face, where a film that grows is crowded and rough. Energies are electronic, with no zero-point energy unless they say so. The slab is Cu100, with its lowest 50 atoms held, in a cell of 1.41 nm² by 25 Å, with a dipole correction. Its k-mesh is 2×2 shifted for structures and 3×3 shifted for energies, which are extrapolated from a Gaussian smearing of 0.2 eV. Each energy had a search for lower electronic states. rev-vdW-DF2's also tested for a magnet, and the other methods have spin only where it found one. Wavenumbers are with the slab held still, so by the reduced mass the stretch of a bond to one of its atoms is too low, by up to about half where that atom is much the lighter. Reactants and products are each at their lowest found, and apart, from runs that aren't among those timed here. Atoms count as bonded within 1.22 times the sum of their covalent radii plus 0.1 Å, and hollows of different stacking aren't told apart.", "search": "The learned potential PET-MAD began 18 scans and 40 guesses with the bonds half made, and refined the lowest, which it also tried at 24 other places. Another learned potential climbed from 32 copies of the lowest tops. DFT tried 4 of the lowest paths, and a lower one may exist. Moves between sites and conformers are taken to be faster than the step. One calculator jumped between all these structures, which is the likely cause of any warning on its trajectory's energy.", "known_errors": ["Against 15 barriers of small molecules on Ru, Rh, Ir and NiAl, derived from measurements (three are those of functionals that match molecular beams, one of them RPBE), the mean absolute error was 0.41 eV (46% of the mean size) in rev-vdW-DF2, 0.50 (55%) in r²SCAN+rVV10, 0.35 (39%) in optB88-vdW and 0.16 (18%) in RPBE. On average rev-vdW-DF2 put the 7 from the gas 0.56 eV (77%) too low, the 5 splittings on the surface 0.29 eV (31%) too low and the 3 recombinations 0.28 eV (22%) too high. In rev-vdW-DF2, 29 differences between them of over 0.2 eV (0.87 on average) were 58% off, and 86% had the right sign. So rev-vdW-DF2 missed our pass mark (0.2 eV and 25%, with differences under 50% off and 85% right in sign). RPBE met it. Trends between faces are barely tested. No measured case had a halogen, a precursor or a large ligand, or was on Mo or a silicide.", "A random 162 steps were searched again on PET-MAD alone, about three times as hard and from another seed. In rev-vdW-DF2 its top was over 0.1 eV lower (about 14% of a typical barrier) in 24, and that much higher in 11. Only 10 of the lower ones were converged saddles that lead to the products, and those were at most 0.5 eV lower.", "As a test of the program alone, VASP made r²SCAN+rVV10 single points on the same structures for 1099 steps of smaller fragments without spin. Its barriers differed from our DFT code's by a mean 0.004 eV (0.6% of their mean size), and by at most 0.03."], "outcome": "The top is a saddle that was converged on DFT's forces, with a negative curvature along its mode. DFT relaxations from its two sides gave the structures before and after it. Those could stop at 0.05 eV/Å, so either may be a shelf and no true minimum.", "top_above_the_reactants_eV": {"rev-vdW-DF2": 1.92, "r²SCAN+rVV10": 1.79, "optB88-vdW": 1.9, "RPBE": 2.1, "range": "0.31 eV, 16% of their mean size (0.13 eV without RPBE)"}, "reaction_energy_eV": {"rev-vdW-DF2": 1.7, "r²SCAN+rVV10": 1.41, "optB88-vdW": 1.7, "RPBE": 1.99, "range": "0.58 eV, 34% of their mean size (0.29 eV without RPBE)", "signs": "agree"}, "rates": {"about": "By transition-state theory, at kT/h over the highest in free energy of the top and the two sides, with no tunnelling, diffusion or count of equivalent paths. Where two fragments meet, a constant is per site, and is to be multiplied by both coverages. The adsorbate's atoms vibrate harmonically on a rigid slab, with imaginary modes and those under 50 cm⁻¹ raised to that, which understates the entropy of what is loosely bound.", "°C": [200, 300, 400], "forward": {"rev-vdW-DF2_zero_point_change_to_the_top_eV": -0.03, "rev-vdW-DF2_prefactor_over_the_top_at_300_°C_per_s": "3.0e+12", "log10_rate_constant_per_s": {"rev-vdW-DF2": [-7.7, -4.2, -1.7], "r²SCAN+rVV10": [-6.3, -3.0, -0.7], "optB88-vdW": [-7.5, -4.0, -1.5], "RPBE": [-9.6, -5.7, -3.0], "range": [3.3, 2.7, 2.3], "range_without_RPBE": [1.4, 1.2, 1.0]}}, "backward": {"rev-vdW-DF2_zero_point_change_to_the_top_eV": 0.0, "rev-vdW-DF2_prefactor_over_the_top_at_300_°C_per_s": "1.7e+12", "log10_rate_constant_per_s": {"rev-vdW-DF2": [9.9, 10.3, 10.6], "r²SCAN+rVV10": [8.2, 8.9, 9.4], "optB88-vdW": [10.1, 10.5, 10.8], "RPBE": [11.1, 11.3, 11.5], "range": [2.9, 2.4, 2.1], "range_without_RPBE": [1.9, 1.6, 1.4]}}}, "in_rev-vdW-DF2": {"apart": {"BOC(CF3)(CHC(CF3)(O))*": "B to 3 Cu; O to 1 Cu", "B*": "B to 4 Cu", "hfac*": "O to 2 Cu (×2)"}, "along_the_path": {"before": {"eV_against_the_top_on_the_structures_mesh": -1.85, "parting_B1–O2_Å": 1.35, "bonded": "B to 3 Cu; O to 1 Cu"}, "top": {"eV_against_the_top_on_the_structures_mesh": 0.0, "parting_B1–O2_Å": 2.38, "bonded": "B to 4 Cu; O to 1 Cu (×2)"}, "after": {"eV_against_the_top_on_the_structures_mesh": -0.32, "parting_B1–O2_Å": 3.69, "bonded": "B to 4 Cu; O to 1 Cu (×2)"}}, "at_the_top": {"bonds_to_the_slab_Å": {"B1–Cu(s)": [1.88, 1.89, 2.11, 2.25], "O2–Cu(s)": [2.16], "O7–Cu(s)": [2.0]}, "own_bonds_Å": {"O2–C3": 1.27, "C3–C4": 1.4, "C4–C6": 1.4, "C6–O7": 1.26, "C6–C8": 1.55, "C8–F9": 1.34, "C8–F10": 1.37, "C8–F11": 1.35, "C3–C12": 1.55, "C12–F13": 1.35, "C12–F14": 1.34, "C12–F15": 1.36}, "bader_charge_e": -0.75, "bader_charges_e": {"B1": 0.05, "O2": -1.1, "C3": 0.83, "C4": -0.04, "C6": 0.85, "O7": -1.13, "C8": 1.73, "F9": -0.63, "F10": -0.64, "F11": -0.63, "C12": 1.74, "F13": -0.63, "F14": -0.63, "F15": -0.63}, "work_function_eV": {"clean": 5.04, "with_it": 5.29}, "d_band_centre_of_the_bonded_atoms_when_clean_eV": -2.45, "largest_move_of_a_slab_atom_Å": 0.32, "wavenumbers_cm-1": "43i 19 22 23 29 40 54 84 102 133 183 213 227 237 253 281 311 326 409 418 432 487 502 545 556 607 631 697 708 739 775 809 913 1031 1048 1075 1126 1137 1150 1202 1258 1416 1513 1561 3139", "structure_Å": "B1 0.00 0.00 0.96; O2 -0.25 -1.95 2.29; C3 0.41 -2.51 3.21; C4 0.32 -3.84 3.63; H5 0.93 -4.14 4.49; C6 -0.56 -4.78 3.08; O7 -1.34 -4.66 2.10; C8 -0.58 -6.19 3.73; F9 -1.82 -6.70 3.74; F10 0.21 -7.04 2.99; F11 -0.10 -6.21 4.99; C12 1.45 -1.60 3.92; F13 1.77 -2.04 5.16; F14 1.00 -0.34 4.03; F15 2.60 -1.57 3.19; Cu(s) 1.59 -0.11 -0.05; Cu(s) -0.01 1.95 0.16; Cu(s) 0.00 -2.11 0.15; Cu(s) -1.59 -0.08 -0.06; Cu(s) -1.26 -4.46 0.11"}}, "notes": ["Whatever has over nine atoms other than H is in a wider cell than the rest. Each energy is taken against its own cell's clean slab."], "run_times": ["a search for a fragment's poses with the learned potential PET-MAD (115 atoms): 1,562 s on 16 vCPUs (Intel Xeon).", "a search for a step's saddles with the learned potential PET-MAD (115 atoms): 2,812 s on 16 vCPUs (Intel Xeon).", "rev-vdW-DF2 search for a saddle and its ends in our DFT code, with the learned potential PET-MAD choosing the steps, 2 runs (115 atoms): 1,610 to 2,634 s each on 16 vCPUs (AMD EPYC, Intel Xeon).", "rev-vdW-DF2 relaxation of a slab in our DFT code (100 atoms): 52 s on 16 vCPUs (AMD EPYC).", "rev-vdW-DF2 single point on a slab in our DFT code, with a search for lower electronic states, 3 runs (100 to 115 atoms): 39 to 812 s each on 16 vCPUs (AMD EPYC, Intel Xeon).", "r²SCAN+rVV10 single point on a slab in our DFT code, with a search for lower electronic states, 2 runs (100 to 115 atoms): 264 to 530 s each on 16 vCPUs (AMD EPYC).", "optB88-vdW single point on a slab in our DFT code, with a search for lower electronic states, 2 runs (100 to 115 atoms): 194 to 206 s each on 16 vCPUs (Intel Xeon).", "RPBE single point on a slab in our DFT code, with a search for lower electronic states, 2 runs (100 to 115 atoms): 118 to 133 s each on 16 vCPUs (AMD EPYC, Intel Xeon).", "searches for saddles and their ends with a learned potential, and not DFT (115 atoms): 27 s on one shared H100.", "rev-vdW-DF2 force constants of an adsorbate by finite differences in our DFT code, 3 runs (115 atoms): 856 to 1,416 s each on 16 vCPUs (AMD EPYC)."]}